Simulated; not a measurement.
{"formula": "BaSi", "space_group": "Cmcm", "property": "Seebeck coefficient against doping and temperature", "of": {"carriers": "electrons"}, "method": {"name": "Boltzmann equation at a constant relaxation time, on HSE06's bands with spin–orbit coupling, as our own script fitted them to its levels and r²SCAN's", "program": "The DFT code and BoltzTraP2 26.3.1", "known_error": "In our tests on five undoped semimetals at 300 K, it had the wrong sign in two, and missed the measured coefficients by 8 to 79 μV/K, while it gave another, Fe₂VAl, a false gap of about 1 eV. In later tests with the DFT code on ScAs and WSi₂, whose bands overlap by over 1 eV, it had the right signs, and missed their small coefficients by up to 7 μV/K. Our only test on a doped crystal whose bands overlap by over 0.1 eV in r²SCAN was Cu₃SbSe₄, which is really a semiconductor, and there it missed measured coefficients by up to 370 μV/K."}, "notes": ["BoltzTraP2 interpolated the bands from 841 k-points that symmetry leaves distinct, and misses further points near the edges by about 3 meV.", "Each mass is that of one parabolic band with as many electrons and the same conductivity or Seebeck coefficient. Those are of the electrons alone, and count the undoped crystal's own among them.", "The values without an axis are for grains of all orientations side by side.", "While one sign of carrier conducts, the coefficient depends on how the relaxation time changes with energy, and not on its length. The second set of values has scattering in proportion to the density of states, which in doped crystals missed measurements by more, nearly always falling short, and sometimes had the wrong sign. Among undoped semimetals it had the measured sign in CoSi, NbP, NbAs, TaAs and ScAs, but on r²SCAN's bands not in Fe₂VAl.", "Doping only moves the Fermi level in the static crystal's bands, which is crude at 10²¹ per cm³. Phonon drag and polarons are left out, and whether the crystal can be so doped or so heated isn't calculated."], "caution": "Some of these results are doubtful; see the notes after them.", "structure": {"cell": {"a": 5.063, "b": 12.053, "c": 4.146}, "sites": [["Ba", "4c", 0, 0.1392, 0.25], ["Si", "4c", 0, 0.4425, 0.25]], "relaxed_in": "r²SCAN", "starting_structure": "a measured one from the Crystallography Open Database"}, "values": {"net_doping_per_cm3": [1e+18, 1e+19, 1e+20, 1e+21], "seebeck_coefficient_microvolt_per_K": {"300 K": [-3, -3, -4, -9], "600 K": [-2, -2, -5, -25], "900 K": [-4, -4, -8, -39]}, "seebeck_coefficient_with_scattering_by_density_of_states_microvolt_per_K": {"300 K": [31, 31, 27, 8], "600 K": [48, 48, 47, 26], "900 K": [49, 49, 50, 42]}, "seebeck_coefficient_by_axis_microvolt_per_K": {"a": {"300 K": [4, 3, 2, -13], "600 K": [7, 7, 3, -32], "900 K": [6, 6, 1, -45]}, "b": {"300 K": [-36, -36, -36, -34], "600 K": [-72, -72, -71, -66], "900 K": [-101, -101, -101, -92]}, "c": {"300 K": [2, 2, 1, 2], "600 K": [9, 9, 7, -7], "900 K": [12, 11, 9, -17]}}, "conductivity_over_relaxation_time_1e18_per_ohm_m_s": {"300 K": [62, 62, 62, 70], "600 K": [64, 64, 65, 72], "900 K": [69, 69, 69, 76]}, "conductivity_over_relaxation_time_by_axis_1e18_per_ohm_m_s": {"a": {"300 K": [38, 38, 38, 42], "600 K": [41, 41, 41, 45], "900 K": [45, 45, 45, 49]}, "b": {"300 K": [25, 25, 27, 47], "600 K": [25, 26, 27, 47], "900 K": [27, 27, 29, 48]}, "c": {"300 K": [120, 120, 120, 120], "600 K": [130, 130, 130, 120], "900 K": [130, 130, 130, 130]}}, "undoped_seebeck_coefficient_microvolt_per_K": {"300 K": -3, "600 K": -2, "900 K": -4}, "undoped_seebeck_coefficient_with_scattering_by_density_of_states_microvolt_per_K": {"300 K": 32, "600 K": 48, "900 K": 49}, "undoped_seebeck_coefficient_by_axis_microvolt_per_K": {"a": {"300 K": 4, "600 K": 7, "900 K": 6}, "b": {"300 K": -36, "600 K": -72, "900 K": -101}, "c": {"300 K": 2, "600 K": 9, "900 K": 12}}, "undoped_conductivity_over_relaxation_time_1e18_per_ohm_m_s": {"300 K": 62, "600 K": 64, "900 K": 69}, "undoped_conductivity_over_relaxation_time_by_axis_1e18_per_ohm_m_s": {"a": {"300 K": 38, "600 K": 41, "900 K": 45}, "b": {"300 K": 25, "600 K": 25, "900 K": 27}, "c": {"300 K": 120, "600 K": 130, "900 K": 130}}, "undoped_carriers_of_each_sign_per_cm3": {"300 K": 3e+20, "600 K": 3.5e+20, "900 K": 4.3e+20}, "fermi_level_above_the_conduction_band_bottom_eV": {"300 K": [0.18, 0.18, 0.19, 0.31], "600 K": [0.17, 0.17, 0.18, 0.3], "900 K": [0.15, 0.15, 0.17, 0.28]}, "conductivity_mass_in_electron_masses": {"300 K": [0.46, 0.46, 0.49, 0.62], "600 K": [0.52, 0.52, 0.53, 0.64], "900 K": [0.58, 0.58, 0.59, 0.67]}, "seebeck_mass_in_electron_masses": {"300 K": [1.2, 1.2, 1.2, 1.4], "600 K": [1.3, 1.3, 1.3, 1.6], "900 K": [1.4, 1.4, 1.5, 1.7]}, "highest_power_factor_over_relaxation_time_1e10_W_per_m_K2_s": {"300 K": 0.58, "600 K": 4.6, "900 K": 11}, "doping_at_that_power_factor_per_cm3": {"300 K": 1e+21, "600 K": 1e+21, "900 K": 1e+21}, "seebeck_coefficient_at_that_power_factor_microvolt_per_K": {"300 K": -9, "600 K": -25, "900 K": -39}, "overlap_of_these_bands_eV": 0.43}, "ground_state": {"method": "r²SCAN", "program": "dft", "energy_above_hull_meV_per_atom": 0, "magnetic_order": "none"}, "notes_on_the_results": {"notes": ["The bands are r²SCAN's, corrected by a fit to HSE06's own levels at 84 k-points. Near the edges the fit misses a point that is left out of it by about 7 meV, on average.", "The bands have an overlap of 0.43 eV, against an overlap of 0.40 eV in r²SCAN with spin–orbit coupling. A narrow gap or an overlap can change much with the method, and these results with it.", "Within 0.3 eV of their bottom, the conduction bands have minima at the zone-boundary point k = (0, 1, 0) (one valley) and at a point near k = (0, 0.19, 0.36) (2 valleys, 0.12 eV higher). Here k is in the reciprocal axes of the conventional cell. Valleys with a barrier of under 15 meV between them count as one.", "If the real crystal has a gap, even HSE06 may leave it too narrow or closed, since the structure was relaxed without one, which can move the bonds that set it.", "The undoped crystal's own electrons and holes change the coefficient by 10 μV/K or more up to 10²¹ per cm³ at 300 K, up to 10²¹ at 600 K and up to 10²¹ at 900 K, and the second set's often at heavier doping and lower temperature too. Those values hang on the overlap, and on giving electrons and holes the same relaxation time.", "The undoped values hang on the overlap, and the coefficient above all on the assumption that electrons and holes have the same relaxation time. At 300, 600 and 900 K the two sets disagree even in its sign, so the bands alone don't settle it.", "The highest power factor is sought among the dopings of 10¹⁷ to 10²¹ per cm³ that give the coefficient the carriers' own sign, and leave the Fermi level within 0.5 eV of the overlap. At 300, 600 and 900 K it is still rising at one of those limits. At 300, 600 and 900 K its coefficient is under 100 μV/K in size, so the carriers' own conduction of heat would leave a poor thermoelectric.", "The remaining notes are on the crystal's structure and ground state.", "Learned potentials relaxed some other structures of this formula and put them higher, and DFT didn't calculate them, so one may still be lower."]}, "run_times": {"this_property": ["r²SCAN+SOC single point with band energies, 7 runs (4 atoms, 384 k-points): from 9 s (bands at 28 k-points) to 23 s (bands at 255 k-points) on 16 vCPUs, summing to 1.8 min.", "Gaussian-process model of a hybrid's correction to the bands, 4 runs: 1 to 2 s each on 4 vCPUs (Intel Xeon), summing to 6 s.", "HSE06+SOC single point with band energies, 3 runs (4 atoms, 48 k-points, light settings): from 4.0 min (bands at 20 k-points) to 5.1 min (bands at 28 k-points) on 16 vCPUs (AMD EPYC), summing to 13 min.", "BoltzTraP2, band interpolation and Boltzmann transport (4 atoms, 6 bands, 841 irreducible k-points): 29 s on 4 vCPUs (Intel Xeon).", "BoltzTraP2, band interpolation and search for valleys (4 atoms, 6 bands, 841 irreducible k-points): 27 s on 4 vCPUs (Intel Xeon).", "Together these used 4.1 vCPU-hours."]}}